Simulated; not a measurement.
{"formula": "Ba2InO3F", "space_group": "P4/nmm", "property": "point defect", "of": {"defect": "K on Ba's site", "site": ["Ba", "2c", 0.25, 0.25, 0.3801]}, "method": {"name": "r²SCAN supercell at one k-point, searched from several starting structures in PBEsol, corrected for its size, and set against HSE06's band edges", "program": "VASP 6.6.1, with our DFT code for the band edges and the permittivity, and pydefect 0.10.1 for the correction", "known_error": "Twenty-four acceptors' levels were 0.26 eV from measured ones on average, and mostly too deep, and localised holes were up to 0.8 eV too deep; formation energies were 0.5 eV off for Schottky and Frenkel pairs, nearly all in halides, and a like calculation of neutral oxygen vacancies was 0.8 eV off."}, "notes": ["Charges from +1 to −1 were calculated, in a supercell of 112 atoms whose images lie 11.8 Å apart. There, at one mean-value k-point, away from Γ, VASP relaxed nine defect structures with PBEsol, and then, with r²SCAN, the best at each charge that the defect held. A relaxation stops, often at its first step in the second functional, once it is predicted to gain under 4 meV more in the first or 8 meV in the second, and that gain is counted. One that runs out of steps may have up to 50 meV left. The size correction (after Kumagai and Oba) uses a static permittivity of 15 to 23 by axis. Of two sites it is on the one that is lowest at a charge of −1, by 0.04 eV in PBEsol. Its other charges were started only there, and on another site its levels may differ.", "The remaining notes are on the crystal's structure and ground state.", "The gap in r²SCAN is typically 20 to 30% too narrow, by our tests."], "caution": "Some of these results are doubtful; see the notes after them.", "structure": {"origin_choice": 2, "cell": {"a": 4.178, "c": 13.923}, "sites": [["Ba", "2c", 0.25, 0.25, 0.1021], ["Ba", "2c", 0.25, 0.25, 0.3801], ["In", "2c", 0.25, 0.25, 0.7663], ["O", "2c", 0.25, 0.25, 0.9179], ["O", "4f", 0.75, 0.25, 0.2591], ["F", "2c", 0.25, 0.25, 0.5743]], "relaxed_in": "r²SCAN", "starting_structure": "a calculated one from the Materials Project"}, "values": {"host_band_gap_eV": 3.62, "stable_charges": [0, -1], "further_charges_may_be_stable": true, "transition_levels": [{"charges": "0/-1", "above_valence_band_eV": 0.44, "below_conduction_band_eV": 3.18, "kind": "hole localised at the defect"}], "formation_energy_with_fermi_level_at_valence_band_top_eV": {"0": 1.31, "-1": 1.76}, "formation_energy_with_fermi_level_in_mid_gap_eV": -0.05, "growth_for_these_energies": {"favours_the_defect": "most", "chemical_potentials_from_elements_at_0_K_eV": {"K": -1.9, "Ba": -4.63}, "in_equilibrium_with": ["O₂ gas at 1000 K and 1 bar", "solid KF from the Materials Project", "solid KInO₂ from the Materials Project"]}, "unpaired_electrons": {"0": 1, "-1": 0}, "capture_of_a_carrier": {"charge_before": 0, "captures": "electron", "zero_phonon_line_eV": 3.18, "relaxation_energy_eV": 0.91, "mean_phonon_energy_meV": 43, "huang_rhys_factor": 21.2, "classical_barrier_to_nonradiative_capture_eV": 1.4, "emission_peak_if_radiative_eV": 2.26, "emission_width_at_300_K_eV": 0.57}}, "ground_state": {"method": "r²SCAN", "program": "our DFT code", "energy_above_hull_meV_per_atom": 0, "magnetic_order": "none"}, "notes_on_the_results": {"notes": ["Aligned by the mean electrostatic potential, HSE06's valence-band top lies 0.61 eV below r²SCAN's, and its conduction-band bottom 0.21 eV above r²SCAN's, whose gap is 2.80 eV with the supercell's settings. Unless it is said below, a deep level stays put while those edges move, so its depth changes by that edge's shift.", "At the level (0/−1) the hole is localised on a single O (one with 3 Ba, 2 In and 1 K neighbours). Its energy is taken from the orbital that it empties, in the distorted cell with that orbital filled, since r²SCAN would spread it out, and moves with the valence-band top from r²SCAN to HSE06. It isn't known whether the defect can turn positive, since no starting structure put a second hole into the first one's distortion.", "At a charge of −1, it has 5 F at 2.74 to 3.17 Å and 4 O at 2.80 Å, where Ba had 4 O at 2.68 Å and 5 F at 2.70 to 3.02 Å. At a charge of 0 the defect has the localised hole. 65% of its orbital is on one O, with 13% in all on two more O nearby. The first O's 2 bonds to In, of 2.10 Å, lengthen by 0.08 Å, its 3 bonds to Ba, of 2.67 to 2.95 Å, lengthen by between 0.10 and 0.21 Å, and its bond to K, of 2.79 Å, lengthens by 0.01 Å.", "At a charge of 0 the defect can capture an electron from the conduction-band bottom, which frees 3.18 eV. The atoms then move, by 2.9 amu^½ Å in mass-weighted distance, and give 0.91 eV to phonons, so the emission peaks at 2.26 eV. Of that relaxation, 0.32 eV is the correction for the cell's size, mostly for the ions' polarisation beyond it. The motion and its forces are only those within the cell. By the forces that set off that motion, the phonons' mean energy is 43 meV, and so the Huang–Rhys factor is 21. That makes the band 0.47 eV wide at half its height in the cold, and 0.57 eV at 300 K. The two states' parabolas cross 1.4 eV up, which is the classical barrier to capture without light. Any error in HSE06's gap passes into these energies. Stiff modes rule the phonons' mean energy, so the Huang–Rhys factor is a lower bound. In our tests in GaN, this method's emission peaks were 0.15 to 0.9 eV too low.", "F₂ and O₂ are taken as no richer than at 1000 K and 1 bar, and all else is at 0 K. With the Fermi level less than 1.86 eV below the conduction-band bottom its energy is below zero, so it would form until it had pushed the Fermi level back.", "Only the nearest neighbours are listed, so longer bonds may be left out. HSE06 often makes so wide a gap too narrow, by a few tenths of an eV or, in the widest, by over 2 eV, so levels may lie further from one edge or both than is given, and one just inside the true gap may be missed. The edges' error also passes into the formation energies of charged states, and of those with a shallow or localised carrier."]}, "run_times": {"this_property": ["Our DFT code, r²SCAN single point (14 atoms, 36 k-points): 6 s on 4 vCPUs (AMD EPYC).", "Our DFT code, HSE06 single point with band energies (14 atoms, 36 k-points, bands at 1 k-point): 43 s on 16 vCPUs (AMD EPYC).", "Our DFT code, r²SCAN single point with band energies (14 atoms, 147 k-points, bands at 4 k-points): 11 s on 4 vCPUs (AMD EPYC).", "Our DFT code, r²SCAN DFPT Γ-point phonons, permittivity and Born charges with their ground state (14 atoms, 36 k-points, further k-points of its own for the field's response): 23 s on 16 vCPUs (AMD EPYC).", "pydefect, finite-size charge corrections, 16 runs: 2 to 6 s each on 4 vCPUs, summing to 48 s.", "Its runs, timed or not, include those on the perfect crystal, and any on an element, but not those behind its hull of competing phases."]}}